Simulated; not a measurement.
{"formula": "CuSbO3F", "space_group": "P-1", "property": "Bader charges", "method": {"name": "r²SCAN+U (U = 3 eV on Cu), with Bader's analysis of the density", "program": "our DFT code", "known_error": "In our tests on over 100 crystals, our DFT code's and VASP's mean charges of an element differed by 0.01 e in the median, and by about 0.3 e at most, in perchlorates, where our DFT code's match a calculation with all the electrons."}, "notes": ["Sites are numbered by element in the order of the structure's list, and are given only where an element's atoms differ by 0.05 e or more.", "A Bader charge is not an oxidation state: in a salt it's usually smaller, and in an alloy it also counts how the atoms share the space.", "Our own script averages the atoms' charges, and gives any maximum of the density on a bond between two like atoms of a non-metal or metalloid to those atoms.", "The values leave out spin–orbit coupling.", "The remaining notes are on the crystal's structure and ground state.", "In our tests on ten oxides and oxychlorides of divalent Cu, the gap in r²SCAN with a U missed measured ones by 0.4 eV on average, and was from 1.0 too narrow to 0.4 too wide.", "r²SCAN+U can choose the wrong magnetic order, or give one to a crystal that really has none."], "structure": {"cell": {"a": 3.864, "b": 6.594, "c": 6.672, "alpha": 59.8, "beta": 83.83, "gamma": 80.41}, "sites": [["Cu", "2i", 0.2271, 0.3461, 0.2005], ["Sb", "2i", 0.2415, 0.1843, 0.7787], ["O", "2i", 0.1761, 0.4054, 0.8921], ["O", "2i", 0.2481, 0.9111, 0.1332], ["O", "2i", 0.2886, 0.368, 0.4598], ["F", "2i", 0.337, 0.8922, 0.7387]], "relaxed_in": "r²SCAN+U (U = 3 eV on Cu)", "starting_structure": "a calculated one from the Open Quantum Materials Database"}, "values": {"mean_charges_e": {"Cu": 1.3, "Sb": 3.09, "O": -1.21, "F": -0.75}, "charges_of_unlike_sites_e": {"O1": -1.18, "O2": -1.28, "O3": -1.17}, "mean_basin_volumes_Å3": {"Cu": 10.9, "Sb": 9.4, "O": 12.9, "F": 13.2}}, "ground_state": {"method": "r²SCAN+U", "program": "our DFT code", "energy_above_hull_meV_per_atom": 125, "magnetic_order": "antiferromagnetic"}, "run_times": {"this_property": ["Our DFT code, r²SCAN+U single point with Bader charges (24 atoms, 150 k-points, spin-polarised): 46 s on 16 vCPUs (AMD EPYC)."]}}